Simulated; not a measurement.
{"molecule": "ScCl2(OSiMe3)", "what": "How dichloro(trimethylsiloxo)scandium ionises, takes up an electron and breaks into ions, in the gas", "formula": "C3H9Cl2OScSi", "ligands": {"OSiMe3": "trimethylsiloxo"}, "about": "Each species is calculated as one molecule in vacuum, in its lowest form found. Molecules are chosen to fill series, and some have never been made.", "series": ["The ions of MCl2(OSiMe3), in the gas", "The ions of ScCl2X, in the gas", "Ions by the loss of Cl from MCl2(OSiMe3), in the gas", "Ions by the loss of Cl from ScCl2X, in the gas", "Ions by the loss of OSiMe3 from MCl2(OSiMe3), in the gas", "Ions by the loss of X from ScCl2X, in the gas"], "method": {"program": "PySCF 2.15.1, with density fitting. Our own code converges most of its orbitals, by direct minimisation, moves the atoms, and does some of its sums in a faster order.", "structures": "Relaxed in ωB97X-D3(BJ) and def2-TZVP (def2-SVP on C and H past 12 atoms), with core potentials beyond Kr, and with diffuse s and p functions for an anion. Differences of its forces gave the harmonic vibrations. Hirshfeld's charges and spins rest on spherical, spin-restricted Hartree–Fock atoms in their ground configurations, with fractional fillings.", "search": "A neutral's shapes, conformers and spins were searched with the learned potential OrbMol-v2, and then with DFT. Each ion was relaxed in its likely spins, first in def2-SVP, from the neutral's structure, from forms that the potential proposed and, with up to 8 atoms, from stretched and bent ones. It's the lowest form that any start reached, even if its bonds changed. Other isomers weren't searched for, and may lie lower.", "energies": "Differences of single points on those structures, with all electrons and scalar relativity (X2C), in x2c-TZVPPall with diffuse s, p and d functions (on H, x2c-TZVPall with a diffuse s). Each electronic state is the lowest found in ωB97X-D3(BJ), and the other methods start from it. Open shells are unrestricted, and so is a singlet where that was found to lower it. The main method is ωB97M-V, whose VV10 term is added after convergence, and B2GP-PLYP is a double hybrid. Each species has the spin that is lowest in ωB97M-V, unless all three other functionals put another lower. PBE0, and r²SCAN more so, tend to spread a hole or an extra electron too widely, which makes such ions too stable. An anion counts only if it holds its electron, in ωB97M-V and at its own structure, since the energy of one that doesn't depends on the basis.", "CCSD(T)": "On BHandHLYP's determinant of the same state, in x2c-QZVPPall with diffuse s to f functions (on H, x2c-TZVPPall with diffuse s and p). The empty orbitals are cut to the natural ones with fillings over about 10⁻⁴, and MP2 adds the rest. The valence is correlated, with the outer core of groups 1 to 12 and the filled d shell of groups 13 and 14. It isn't extrapolated to a complete basis.", "shared_terms": "Every method's value includes the same spin–orbit shift, from two-component X2C with Boettger's screening, in a split-valence basis, with 30% exact and 70% non-collinear Slater exchange, whose spin part is scaled where a transition metal's spin would otherwise change. In tests that scaling itself lowered a state by up to 0.14 eV (2% of an ionisation energy), and which states had it isn't recorded. The shift can also miss much of a degenerate level's lowering, which matters most in small radicals of heavy metals. Adiabatic values and thresholds are for 0 K, with the same unscaled zero-point energies. Vertical ones have none. An affinity is positive where the anion lies below the neutral.", "neutrals_whose_search_was_refined_in_PBE0-D3(BJ)_in_dft": ["ScCl2(OSiMe3)", "ScCl2", "OSiMe3"]}, "checks_against_measurements": ["On 24 measured vertical ionisation energies of transition metals' compounds (d⁰ and d¹⁰ halides and oxides, metallocenes and two carbonyls), ωB97M-V is off by a mean of 0.22 eV (2.3%), which passes the limit of 5% that was set beforehand, as do its trends. It had no case like this one, so this counts as unchecked.", "On 23 measured adiabatic ionisation energies of transition metals' compounds (small oxides, carbonyls, Cp compounds and three monofluorides), ωB97M-V is off by a mean of 0.22 eV (2.9%), which passes the limit of 5% that was set beforehand, as do its trends. It had no case like this one, so this counts as unchecked.", "On 36 measured adiabatic electron affinities of transition metals' compounds (mostly oxides and carbonyls, with only two halides), ωB97M-V is off by a mean of 0.20 eV (9.8%), which passes the limit of 12% that was set beforehand, as do its trends. It had no case like this one, so this counts as unchecked.", "On 14 measured vertical detachment energies (two thirds of them of metal halides' closed-shell anions), ωB97M-V is off by a mean of 0.13 eV (2.7%), but that is too few to judge. It gave no value for 1 more. Its mean signed error is -2.0%, and its largest is 0.22 eV. Its differences between related molecules are 17% off, and 5 of the 5 that are clearly not zero have the right sign. The other methods' mean errors are PBE0-D3(BJ) 11.1% on 14, r²SCAN-D4 15.0% on 14, B2GP-PLYP-D3(BJ) 5.4% on 14, CCSD(T) 1.2% on 14.", "On 16 measured thresholds of dissociative ionisation (of halomethanes, three hydrides and three carbonyls), ωB97M-V is off by a mean of 0.25 eV (2.1%), which passes the limit of 3% that was set beforehand, as do its trends. It had no case like this one, so this counts as unchecked.", "Vertical affinities and the other thresholds have no check of their own."], "check_of_the_search": "120 of these molecules, of up to 25 atoms, were drawn at random and calculated again from other starts, with twice the search. Of 63 main-group ones, 59 kept their ionisation energies and adiabatic affinity within 0.05 eV (about 0.5% of an ionisation energy), and in 1 a value changed by over 0.2 eV or only one search found the ion. Of 57 with a transition metal, 54 kept their ionisation energies and adiabatic affinity within 0.05 eV (about 0.5% of an ionisation energy), and in none a value changed by over 0.2 eV or only one search found the ion.", "check_in_a_second_code": "Psi4 1.11 repeated ωB97M-V's single points for 56 small molecules drawn at random, from its own first guess and with no search for the electronic state. Of 99 adiabatic ionisation energies and affinities, 88 agree within 0.02 eV (about 0.2% of an ionisation energy, or 1% of an affinity), and 9 differ by over 0.1 eV. In 8 of those Psi4's total energies are the higher, as they would be if it stopped in a higher state. The median difference is 0.3 meV. ", "doubts": ["Some of these results are doubtful; see the notes after them."], "ionisation": {"vertical_ionisation_energy": {"eV": {"ωB97M-V": 10.4, "PBE0-D3(BJ)": 9.93, "r²SCAN-D4": 9.56, "B2GP-PLYP-D3(BJ)": 10.38, "CCSD(T)": 10.58}, "agreement": "They agree on its sign, and span 1.02 eV (10% of ωB97M-V's).", "of_which_eV": {"spin–orbit": 0.0}}, "adiabatic_ionisation_energy": {"eV": {"ωB97M-V": 9.35, "PBE0-D3(BJ)": 9.19, "r²SCAN-D4": 9.05, "B2GP-PLYP-D3(BJ)": 9.32, "CCSD(T)": 9.43}, "agreement": "They agree on its sign, and span 0.38 eV (4% of ωB97M-V's).", "of_which_eV": {"zero-point": -0.07, "spin–orbit": 0.0}}, "the_ion's_relaxation_from_the_neutral's_structure_in_ωB97M-V_eV": -0.99, "the_orbital_that_is_emptied_in_ωB97M-V": {"percent_on": {"C 2p": 50, "O 2p": 25, "Si 3p": 8, "H 1s": 5, "Cl 3p": 5}, "rms_radius_Å": 2.1, "without_that_electron_it_is_a": "doublet"}}, "attachment": {"vertical_electron_affinity": {"eV": {"ωB97M-V": 1.05, "PBE0-D3(BJ)": 1.11, "r²SCAN-D4": 1.14, "B2GP-PLYP-D3(BJ)": 1.02, "CCSD(T)": 1.03}, "agreement": "They agree on its sign, and span 0.12 eV (11% of ωB97M-V's).", "of_which_eV": {"spin–orbit": 0.0}}, "adiabatic_electron_affinity": {"eV": {"ωB97M-V": 1.43, "PBE0-D3(BJ)": 1.39, "r²SCAN-D4": 1.42, "B2GP-PLYP-D3(BJ)": 1.32, "CCSD(T)": 1.31}, "agreement": "They agree on its sign, and span 0.12 eV (8% of ωB97M-V's).", "of_which_eV": {"zero-point": 0.04, "spin–orbit": 0.0}}, "anion's_vertical_detachment_energy": {"eV": {"ωB97M-V": 1.75, "PBE0-D3(BJ)": 1.74, "r²SCAN-D4": 1.73, "B2GP-PLYP-D3(BJ)": 1.64, "CCSD(T)": 1.64}, "agreement": "They agree on its sign, and span 0.11 eV (6% of ωB97M-V's).", "of_which_eV": {"spin–orbit": 0.0}}, "the_ion's_relaxation_from_the_neutral's_structure_in_ωB97M-V_eV": -0.34, "the_extra_electron's_orbital_in_the_relaxed_anion_in_ωB97M-V": {"percent_on": {"Sc 3d": 56, "Sc 4s": 28, "beyond the free atoms' filled and partly filled shells": 15}, "rms_radius_Å": 1.7, "without_that_electron_it_is_a": "singlet"}}, "breaking": {"a_threshold_is": "The least energy that an electron has to bring, for two parts at rest in their lowest forms. An ion can appear later than that, since no barrier or rate of breaking is calculated, and attachment happens only at the molecule's resonances, which aren't calculated either. A negative threshold means that the step gives out energy. To break a bond into neutrals or an ion pair, an electron usually has to excite the molecule first, which can take several eV more than the energy given. Only the breaks that are listed were calculated, and another, such as one within a ligand or the loss of H2 or HX, may need less.", "breaks": [{"parts": [{"species": "ScCl(OSiMe3)", "name": "chloro(trimethylsiloxo)scandium", "spins": {"ScCl(OSiMe3)": "doublet", "ScCl(OSiMe3)⁺": "singlet", "ScCl(OSiMe3)⁻": "singlet"}, "in_ωB97M-V_eV": {"adiabatic ionisation energy, to ScCl(OSiMe3)⁺ (rearranged)": 6.08, "adiabatic electron affinity": 1.18}, "notes": ["ScCl(OSiMe3)⁺ has 1 new Sc–Si contact at a bonding distance (2.70 Å) and 1 new Sc–C contact at a bonding distance (2.34 Å).", "In the search's def2-SVP, the lowest form with the neutral's bonds is a singlet 0.3 eV higher, which may not be a minimum."]}, {"species": "Cl", "name": "chlorine atom", "spins": {"Cl": "doublet", "Cl⁺": "triplet", "Cl⁻": "singlet"}, "in_ωB97M-V_eV": {"adiabatic ionisation energy": 12.99, "adiabatic electron affinity": 3.59}}], "thresholds": [{"bond dissociation energy at 0 K": "ScCl2(OSiMe3) → ScCl(OSiMe3) + Cl", "eV": {"ωB97M-V": 5.25, "PBE0-D3(BJ)": 5.21, "r²SCAN-D4": 5.3, "B2GP-PLYP-D3(BJ)": 5.28, "CCSD(T)": 5.33}, "agreement": "They agree on its sign, and span 0.12 eV (2% of ωB97M-V's).", "of_which_eV": {"zero-point": -0.05, "spin–orbit": -0.04}}, {"dissociative ionisation": "e⁻ + ScCl2(OSiMe3) → ScCl(OSiMe3)⁺ (rearranged) + Cl + 2 e⁻", "eV": {"ωB97M-V": 11.33, "PBE0-D3(BJ)": 11.22, "r²SCAN-D4": 11.23, "B2GP-PLYP-D3(BJ)": 11.34, "CCSD(T)": 11.37}, "agreement": "They agree on its sign, and span 0.15 eV (1% of ωB97M-V's).", "of_which_eV": {"zero-point": -0.02, "spin–orbit": -0.04}, "dissociation_energy_of_ScCl2(OSiMe3)⁺_into_these_in_ωB97M-V_eV": 1.98}, {"dissociative ionisation": "e⁻ + ScCl2(OSiMe3) → ScCl(OSiMe3) + Cl⁺ + 2 e⁻", "eV": {"ωB97M-V": 18.23, "PBE0-D3(BJ)": 18.19, "r²SCAN-D4": 18.33, "B2GP-PLYP-D3(BJ)": 18.17, "CCSD(T)": 18.23}, "agreement": "They agree on its sign, and span 0.16 eV (1% of ωB97M-V's).", "of_which_eV": {"zero-point": -0.05, "spin–orbit": -0.01}, "dissociation_energy_of_ScCl2(OSiMe3)⁺_into_these_in_ωB97M-V_eV": 8.88}, {"dissociative attachment": "e⁻ + ScCl2(OSiMe3) → ScCl(OSiMe3)⁻ + Cl", "eV": {"ωB97M-V": 4.07, "PBE0-D3(BJ)": 4.22, "r²SCAN-D4": 4.21, "B2GP-PLYP-D3(BJ)": 4.15, "CCSD(T)": 4.04}, "agreement": "They agree on its sign, and span 0.18 eV (4% of ωB97M-V's).", "of_which_eV": {"zero-point": -0.07, "spin–orbit": -0.04}, "dissociation_energy_of_ScCl2(OSiMe3)⁻_into_these_in_ωB97M-V_eV": 5.5}, {"dissociative attachment": "e⁻ + ScCl2(OSiMe3) → ScCl(OSiMe3) + Cl⁻", "eV": {"ωB97M-V": 1.66, "PBE0-D3(BJ)": 1.69, "r²SCAN-D4": 1.73, "B2GP-PLYP-D3(BJ)": 1.77, "CCSD(T)": 1.81}, "agreement": "They agree on its sign, and span 0.15 eV (9% of ωB97M-V's).", "of_which_eV": {"zero-point": -0.05, "spin–orbit": 0.0}, "dissociation_energy_of_ScCl2(OSiMe3)⁻_into_these_in_ωB97M-V_eV": 3.09}, {"ion pair": "e⁻ + ScCl2(OSiMe3) → ScCl(OSiMe3)⁺ (rearranged) + Cl⁻ + e⁻", "eV": {"ωB97M-V": 7.74, "PBE0-D3(BJ)": 7.7, "r²SCAN-D4": 7.66, "B2GP-PLYP-D3(BJ)": 7.83, "CCSD(T)": 7.85}, "agreement": "They agree on its sign, and span 0.19 eV (2% of ωB97M-V's).", "of_which_eV": {"zero-point": -0.02, "spin–orbit": 0.0}}]}, {"parts": [{"species": "ScCl2", "name": "scandium dichloride", "spins": {"ScCl2": "doublet", "ScCl2⁺": "singlet", "ScCl2⁻": "singlet"}, "in_ωB97M-V_eV": {"adiabatic ionisation energy": 7.17, "adiabatic electron affinity": 1.57}}, {"species": "OSiMe3", "name": "trimethylsiloxyl radical", "spins": {"OSiMe3": "doublet", "OSiMe3⁺": "singlet", "OSiMe3⁻": "singlet"}, "in_ωB97M-V_eV": {"adiabatic ionisation energy, to OSiMe3⁺ (rearranged)": 5.95, "adiabatic electron affinity": 2.89}, "notes": ["OSiMe3⁺ has 1 stretched or broken Si–C bond (2.78 Å) and 1 new C–O contact at a bonding distance (1.45 Å).", "In the search's def2-SVP, the lowest form with the neutral's bonds is a triplet 3.8 eV higher, which may not be a minimum."]}], "thresholds": [{"bond dissociation energy at 0 K": "ScCl2(OSiMe3) → ScCl2 + OSiMe3", "eV": {"ωB97M-V": 5.75, "PBE0-D3(BJ)": 5.76, "r²SCAN-D4": 5.75, "B2GP-PLYP-D3(BJ)": 6.11, "CCSD(T)": 6.31}, "agreement": "They agree on its sign, and span 0.56 eV (10% of ωB97M-V's).", "of_which_eV": {"zero-point": -0.08, "spin–orbit": 0.0}}, {"dissociative ionisation": "e⁻ + ScCl2(OSiMe3) → ScCl2⁺ + OSiMe3 + 2 e⁻", "eV": {"ωB97M-V": 12.92, "PBE0-D3(BJ)": 12.77, "r²SCAN-D4": 12.69, "B2GP-PLYP-D3(BJ)": 13.12, "CCSD(T)": 13.23}, "agreement": "They agree on its sign, and span 0.54 eV (4% of ωB97M-V's).", "of_which_eV": {"zero-point": -0.07, "spin–orbit": 0.0}, "dissociation_energy_of_ScCl2(OSiMe3)⁺_into_these_in_ωB97M-V_eV": 3.57}, {"dissociative ionisation": "e⁻ + ScCl2(OSiMe3) → ScCl2 + OSiMe3⁺ (rearranged) + 2 e⁻", "eV": {"ωB97M-V": 11.7, "PBE0-D3(BJ)": 11.8, "r²SCAN-D4": 11.89, "B2GP-PLYP-D3(BJ)": 12.01, "CCSD(T)": 12.31}, "agreement": "They agree on its sign, and span 0.61 eV (5% of ωB97M-V's).", "of_which_eV": {"zero-point": 0.01, "spin–orbit": 0.0}, "dissociation_energy_of_ScCl2(OSiMe3)⁺_into_these_in_ωB97M-V_eV": 2.35}, {"dissociative attachment": "e⁻ + ScCl2(OSiMe3) → ScCl2⁻ + OSiMe3", "eV": {"ωB97M-V": 4.18, "PBE0-D3(BJ)": 4.26, "r²SCAN-D4": 4.31, "B2GP-PLYP-D3(BJ)": 4.48, "CCSD(T)": 4.55}, "agreement": "They agree on its sign, and span 0.37 eV (9% of ωB97M-V's).", "of_which_eV": {"zero-point": -0.09, "spin–orbit": 0.0}, "dissociation_energy_of_ScCl2(OSiMe3)⁻_into_these_in_ωB97M-V_eV": 5.61}, {"dissociative attachment": "e⁻ + ScCl2(OSiMe3) → ScCl2 + OSiMe3⁻", "eV": {"ωB97M-V": 2.86, "PBE0-D3(BJ)": 3.02, "r²SCAN-D4": 2.98, "B2GP-PLYP-D3(BJ)": 3.15, "CCSD(T)": 3.26}, "agreement": "They agree on its sign, and span 0.40 eV (14% of ωB97M-V's).", "of_which_eV": {"zero-point": -0.11, "spin–orbit": 0.0}, "dissociation_energy_of_ScCl2(OSiMe3)⁻_into_these_in_ωB97M-V_eV": 4.28}, {"ion pair": "e⁻ + ScCl2(OSiMe3) → ScCl2⁺ + OSiMe3⁻ + e⁻", "eV": {"ωB97M-V": 10.03, "PBE0-D3(BJ)": 10.04, "r²SCAN-D4": 9.92, "B2GP-PLYP-D3(BJ)": 10.16, "CCSD(T)": 10.18}, "agreement": "They agree on its sign, and span 0.26 eV (3% of ωB97M-V's).", "of_which_eV": {"zero-point": -0.09, "spin–orbit": 0.0}}]}], "notes": ["In ωB97M-V the lowest dissociative ionisation here is e⁻ + ScCl2(OSiMe3) → ScCl(OSiMe3)⁺ (rearranged) + Cl + 2 e⁻, at 11.33 eV. It's the lowest in the other methods too.", "Of the thresholds given, the lowest whose ion keeps its own bonds is e⁻ + ScCl2(OSiMe3) → ScCl2⁺ + OSiMe3 + 2 e⁻, at 12.92 eV.", "In ωB97M-V the lowest dissociative attachment here is e⁻ + ScCl2(OSiMe3) → ScCl(OSiMe3) + Cl⁻, at 1.66 eV. It's the lowest in the other methods too."]}, "structures": [{"species": "ScCl2(OSiMe3)", "spin": "singlet", "in_ωB97X-D3(BJ)": {"parts": [{"part": "Sc", "count": 1, "Hirshfeld_charge_e": 0.75}, {"part": "Cl", "count": 2, "distances_Å": {"Sc–Cl": 2.302}, "Hirshfeld_charge_e": -0.27}, {"part": "OSiMe3", "count": 1, "distances_Å": {"Sc–O": 1.831}, "Hirshfeld_charge_e": -0.2}], "angles_degrees": {"Cl–Sc–Cl": [124], "Cl–Sc–O": [118, 119]}, "zero_point_energy_eV": 3.222, "atoms_Å": "Sc 0.000 0.000 0.000; Cl -0.766 2.165 0.166; Cl -0.758 -1.724 1.323; C 1.892 -2.347 -3.222; Si 2.480 -0.827 -2.315; C 2.763 0.584 -3.499; C 4.029 -1.197 -1.344; O 1.295 -0.378 -1.239; H 2.652 -2.693 -3.941; H 1.690 -3.171 -2.519; H 0.967 -2.142 -3.783; H 1.844 0.825 -4.057; H 3.547 0.331 -4.232; H 3.081 1.493 -2.963; H 4.846 -1.508 -2.015; H 4.372 -0.309 -0.788; H 3.858 -2.010 -0.621"}}, {"species": "ScCl2(OSiMe3)⁺", "spin": "doublet", "⟨S²⟩_in_ωB97M-V": 0.75, "starts_relaxed": {"by the learned potential": 26, "by DFT": 3}, "in_ωB97X-D3(BJ)": {"parts": [{"part": "Sc", "count": 1, "Hirshfeld_charge_e": 0.82, "Hirshfeld_spin": 0.0}, {"part": "Cl", "count": 1, "distances_Å": {"Sc–Cl": 2.245}, "Hirshfeld_charge_e": -0.19, "Hirshfeld_spin": 0.0}, {"part": "Cl", "count": 1, "distances_Å": {"Sc–Cl": 2.263}, "Hirshfeld_charge_e": -0.2, "Hirshfeld_spin": 0.0}, {"part": "OSiMe3", "count": 1, "distances_Å": {"Sc–O": 1.926}, "Hirshfeld_charge_e": 0.58, "Hirshfeld_spin": 0.99}], "angles_degrees": {"Cl–Sc–Cl": [123], "Cl–Sc–O": [106, 116]}, "zero_point_energy_eV": 3.153, "atoms_Å": "Sc 0.000 0.000 0.000; Cl -0.105 -1.986 1.041; Cl 1.785 0.651 -1.229; C -0.995 1.830 -3.534; Si -2.436 0.665 -2.317; C -2.579 -0.835 -3.369; C -3.831 1.858 -2.256; O -1.565 0.521 -0.995; H -0.123 1.171 -3.450; H -1.554 1.835 -4.478; H -0.976 2.759 -2.951; H -1.611 -1.335 -3.517; H -3.025 -0.602 -4.347; H -3.250 -1.541 -2.847; H -4.650 1.377 -1.691; H -3.560 2.788 -1.736; H -4.207 2.093 -3.263"}}, {"species": "ScCl2(OSiMe3)⁻", "spin": "doublet", "⟨S²⟩_in_ωB97M-V": 0.75, "starts_relaxed": {"by the learned potential": 26, "by DFT": 2}, "in_ωB97X-D3(BJ)": {"parts": [{"part": "Sc", "count": 1, "Hirshfeld_charge_e": 0.26, "Hirshfeld_spin": 0.93}, {"part": "Cl", "count": 2, "distances_Å": {"Sc–Cl": 2.41}, "Hirshfeld_charge_e": -0.41, "Hirshfeld_spin": 0.02}, {"part": "OSiMe3", "count": 1, "distances_Å": {"Sc–O": 1.951}, "Hirshfeld_charge_e": -0.45, "Hirshfeld_spin": 0.03}], "angles_degrees": {"Cl–Sc–Cl": [123], "Cl–Sc–O": [118, 119]}, "zero_point_energy_eV": 3.185, "atoms_Å": "Sc 0.000 0.000 0.000; Cl -1.073 2.156 -0.092; Cl -0.498 -1.651 1.680; C 2.015 -2.349 -3.384; Si 2.520 -0.851 -2.361; C 2.910 0.551 -3.554; C 4.110 -1.292 -1.453; O 1.359 -0.430 -1.333; H 2.810 -2.644 -4.091; H 1.800 -3.209 -2.728; H 1.102 -2.133 -3.963; H 2.013 0.827 -4.133; H 3.707 0.271 -4.264; H 3.239 1.447 -3.002; H 4.911 -1.585 -2.154; H 4.467 -0.433 -0.861; H 3.936 -2.129 -0.757"}}], "notes_on_the_results": {"doubts": ["ωB97M-V is 0.61 eV from CCSD(T) for e⁻ + ScCl2(OSiMe3) → ScCl2 + OSiMe3⁺ (rearranged) + 2 e⁻ (and over 0.35 eV for 3 more thresholds), so the main value is unsure.", "In the reference determinant of CCSD(T), ScCl(OSiMe3)⁻ is a mixture of spins (⟨S²⟩ is 0.46, against 0.00 for a pure singlet), which makes CCSD(T) less sure.", "In the reference determinant of CCSD(T), ScCl2⁻ is a mixture of spins (⟨S²⟩ is 0.34, against 0.00 for a pure singlet), which makes CCSD(T) less sure."]}, "run_times": ["ωB97X-D3(BJ) relaxations of a neutral species, with its vibrations, and its single points in four functionals and with spin–orbit coupling, and its ions at that structure, its Hartree–Fock orbitals and its dipole in small fields, in PySCF, 2 runs (16 to 17 atoms): 1,304 to 1,913 s each on 8 vCPUs (Intel Xeon).", "CCSD(T) in a quadruple-zeta basis, in PySCF, 10 runs (16 to 17 atoms): 1,117 to 14,505 s each on 32 vCPUs (AMD EPYC, Intel Xeon).", "CCSD(T) in a quadruple-zeta basis, in PySCF, with no result as it ran out of memory, 2 runs: 5,238 to 7,988 s each on 32 vCPUs (AMD EPYC).", "CCSD(T) in a quadruple-zeta basis, in PySCF, 2 runs (17 atoms): 12,348 to 13,832 s each on 60 vCPUs (AMD EPYC, Intel Xeon).", "search over the ions' shapes, conformers and spins, with the learned potential OrbMol-v2, 4 runs (3 to 17 atoms): 20 to 112 s each on 4 vCPUs (AMD EPYC).", "ωB97X-D3(BJ) relaxations of a cation, with its vibrations, and its single points in four functionals and with spin–orbit coupling, in PySCF, 2 runs (16 to 17 atoms): 940 to 1,657 s each on 8 vCPUs (AMD EPYC, Intel Xeon).", "ωB97X-D3(BJ) relaxations of an anion, with its vibrations, and its single points in four functionals and with spin–orbit coupling, in PySCF, 2 runs (16 to 17 atoms): 1,237 to 2,552 s each on 8 vCPUs (AMD EPYC, Intel Xeon).", "search over shapes, conformers and spins, with the learned potential OrbMol-v2 (16 atoms): 28 s on 4 vCPUs (AMD EPYC).", "ωB97X-D3(BJ) relaxations of a neutral species, with its vibrations, and its single points in four functionals and with spin–orbit coupling, and its ions at that structure, its Hartree–Fock orbitals and its dipole in small fields, in PySCF, 3 runs (1 to 14 atoms): 20 to 1,105 s each on 4 vCPUs (AMD EPYC).", "CCSD(T) in a quadruple-zeta basis, in PySCF, 3 runs (1 atoms): 6 to 10 s each on 4 vCPUs (AMD EPYC).", "ωB97X-D3(BJ) relaxations of a cation, with its vibrations, and its single points in four functionals and with spin–orbit coupling, in PySCF, 3 runs (1 to 14 atoms): 14 to 470 s each on 4 vCPUs (AMD EPYC).", "ωB97X-D3(BJ) relaxations of an anion, with its vibrations, and its single points in four functionals and with spin–orbit coupling, in PySCF, 3 runs (1 to 14 atoms): 13 to 505 s each on 4 vCPUs (AMD EPYC).", "CCSD(T) in a quadruple-zeta basis, in PySCF, 9 runs (3 to 14 atoms): 49 to 864 s each on 8 vCPUs (AMD EPYC)."]}